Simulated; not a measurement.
{"formula": "La2NiPd3Ga2", "space_group": "P3m1", "property": "plasma frequency and Fermi velocity", "method": {"name": "r²SCAN", "program": "The DFT code and BoltzTraP2 26.3.1", "known_error": "In our tests on 28 metals, its plasma frequencies missed the measured ones by 13% in the median and were mostly too high, most of all in the magnets Fe and FeSn, at 1.7 and 2.6 times the measured."}, "notes": ["BoltzTraP2 interpolated the bands from 1103 irreducible k-points. The sums over the Fermi surface are at 300 K, without spin–orbit coupling. The plasma frequency is Drude's, unscreened. All electrons are taken to have one mean free path λ, which isn't calculated. Correlations that make electrons heavier are left out."], "structure": {"cell": {"a": 4.367, "c": 9.72}, "sites": [["La", "1a", 0, 0, 0], ["La", "1b", "1/3", "2/3", 0.489], ["Ni", "1a", 0, 0, 0.2942], ["Pd", "1a", 0, 0, 0.6798], ["Pd", "1b", "1/3", "2/3", 0.185], ["Pd", "1b", "1/3", "2/3", 0.8125], ["Ga", "1c", "2/3", "1/3", 0.2562], ["Ga", "1c", "2/3", "1/3", 0.7449]], "relaxed_in": "r²SCAN", "starting_structure": "a calculated one from the Open Quantum Materials Database"}, "values": {"plasma_frequency_eV": 4.69, "rms_fermi_velocity_1e5_m_per_s": 5.62, "resistivity_times_mean_free_path_1e-16_ohm_m2": 13.4, "lowest_plasma_frequency_eV": 3.2, "highest_plasma_frequency_eV": 5.27, "resistivity_times_mean_free_path_along_best_axis_1e-16_ohm_m2": 11.1, "resistivity_times_mean_free_path_along_worst_axis_1e-16_ohm_m2": 22.8}, "ground_state": {"method": "r²SCAN", "program": "dft", "energy_above_hull_meV_per_atom": 46, "magnetic_order": "none"}, "notes_on_the_results": {"notes": ["The plasma frequency is 5.27 eV in the ab plane and 3.20 along c, with a root mean square of 4.69. On their own k-mesh, these sums have 0.53 states per eV and atom at the Fermi level.", "The resistivity times λ is 11.1 × 10⁻¹⁶ Ω m² in the ab plane and 22.8 along c, with a harmonic mean of 13.4."]}, "run_times": {"this_property": ["r²SCAN single point with band energies (8 atoms, 324 k-points, bands at 60 k-points): 23 s on 4 vCPUs (AMD EPYC).", "r²SCAN single point with band energies, 6 runs (8 atoms, 324 k-points): from 15 s (bands at 165 k-points) to 38 s (bands at 1,103 k-points) on 16 vCPUs (AMD EPYC), summing to 2.4 min.", "BoltzTraP2, band interpolation and Boltzmann transport, 4 runs (8 atoms, 6 bands): from 6 s (60 irreducible k-points) to 12 s (1,103 irreducible k-points) on 4 vCPUs (AMD EPYC), summing to 30 s.", "Together these used 42 vCPU-minutes."]}}